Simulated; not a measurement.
{"formula": "TiSn7O16", "space_group": "Immm", "property": "point defect", "of": {"defect": "interstitial H"}, "method": {"name": "r²SCAN supercell at one k-point, searched from several starting structures in PBEsol, corrected for its size, and set against HSE06's band edges", "program": "VASP 6.6.1, with our DFT code for the band edges and the permittivity, and pydefect 0.10.1 for the correction", "known_error": "This sort of defect wasn't checked systematically, but donors' levels deeper than 0.1 eV were 0.4 eV from measured ones on average, and anion vacancies' 0.6 eV; formation energies were 0.5 eV off for Schottky and Frenkel pairs, nearly all in halides, and a like calculation of neutral oxygen vacancies was 0.8 eV off."}, "notes": ["Charges from +1 to −1 were calculated, in a supercell of 96 atoms whose images lie 9.5 Å apart. There, at one mean-value k-point, away from Γ, VASP relaxed eleven defect structures with PBEsol, and then, with r²SCAN, the best at each charge that the defect held. A relaxation stops, often at its first step in the second functional, once it is predicted to gain under 4 meV more in the first or 8 meV in the second, and that gain is counted. One that runs out of steps may have up to 50 meV left. The size correction (after Kumagai and Oba) uses a static permittivity of 13.3 to 18.1 by axis.", "Only its likeliest places were calculated, so a lower one may have been missed. Only the nearest neighbours are listed, so longer bonds may be left out. In such a compound of Ti, HSE06's gap may be too wide as well as too narrow, and the levels' depths err with it. The edges' error also passes into the formation energies of charged states, and of those with a shallow or localised carrier.", "The remaining notes are on the crystal's structure and ground state.", "The gap in r²SCAN is typically 20 to 30% too narrow, by our tests."], "caution": "Some of these results are doubtful; see the notes after them.", "values": {"host_band_gap_eV": 3.39, "stable_charges": [1, 0], "further_charges_may_be_stable": true, "transition_levels": [{"charges": "+1/0", "above_valence_band_eV": 2.81, "below_conduction_band_eV": 0.58, "kind": "electron localised at the defect"}], "formation_energy_with_fermi_level_at_valence_band_top_eV": {"+1": -2.03, "0": 0.78}, "formation_energy_with_fermi_level_in_mid_gap_eV": -0.33, "growth_for_these_energies": {"favours_the_defect": "most", "chemical_potentials_from_elements_at_0_K_eV": {"H": -0.71}, "in_equilibrium_with": ["H₂ gas at 1000 K and 1 bar"]}, "unpaired_electrons": {"+1": 0, "0": 1}, "capture_of_a_carrier": {"charge_before": 0, "captures": "hole", "zero_phonon_line_eV": 2.81, "relaxation_energy_eV": 0.77, "mean_phonon_energy_meV": 77, "huang_rhys_factor": 10.0, "classical_barrier_to_nonradiative_capture_eV": 1.34, "emission_peak_if_radiative_eV": 2.03, "emission_width_at_300_K_eV": 0.6}}, "structure": {"cell": {"a": 6.7, "b": 6.708, "c": 12.692}, "sites": [["Ti", "2a", 0, 0, 0], ["Sn", "2c", 0.5, 0.5, 0], ["Sn", "4i", 0, 0, 0.2474], ["Sn", "4j", 0.5, 0, 0.1236], ["Sn", "4j", 0.5, 0, 0.3757], ["O", "4e", 0.2988, 0, 0], ["O", "4f", 0.1955, 0.5, 0], ["O", "8l", 0, 0.1904, 0.1189], ["O", "8l", 0, 0.1944, 0.374], ["O", "8m", 0.3058, 0, 0.2499]], "relaxed_in": "r²SCAN", "starting_structure": "an ordered model of a disordered alloy, made by putting other elements into a structure from the Materials Project or the Crystallography Open Database and relaxing it with the learned potential PET-OMat"}, "ground_state": {"method": "r²SCAN", "program": "our DFT code", "energy_above_hull_meV_per_atom": 15, "magnetic_order": "none"}, "notes_on_the_results": {"notes": ["Aligned by the mean electrostatic potential, HSE06's valence-band top lies 0.86 eV below r²SCAN's, and its conduction-band bottom 0.18 eV above r²SCAN's, whose gap is 2.35 eV with the supercell's settings. These values leave out spin–orbit coupling, which hardly changes the ground state's gap. Unless it is said below, a deep level stays put while those edges move, so its depth changes by that edge's shift.", "At the level (+1/0) the electron is localised on a single Ti (one with 6 O neighbours). Its energy is taken from the orbital that it fills, in the distorted cell with that orbital empty, since r²SCAN would spread it out, and moves with the conduction-band bottom from r²SCAN to HSE06. It isn't known whether the defect can turn negative, since no starting structure put a second electron into the first one's distortion.", "At a charge of +1, it has 1 O at 0.99 Å. At a charge of 0 the defect has the localised electron. 89% of its orbital is on one Ti. The Ti's 6 bonds to O, of 1.85 to 2.24 Å, change by between −0.02 and +0.12 Å.", "At a charge of 0 the defect can capture a hole from the valence-band top, which frees 2.81 eV. The atoms then move, by 1.4 amu^½ Å in mass-weighted distance, and give 0.77 eV to phonons, so the emission peaks at 2.03 eV. Of that relaxation, 0.28 eV is the correction for the cell's size, mostly for the ions' polarisation beyond it. The motion and its forces are only those within the cell. By the forces that set off that motion, the phonons' mean energy is 77 meV, and so the Huang–Rhys factor is 10.0. That makes the band 0.57 eV wide at half its height in the cold, and 0.60 eV at 300 K. The two states' parabolas cross 1.3 eV up, which is the classical barrier to capture without light. Any error in HSE06's gap passes into these energies. Stiff modes rule the phonons' mean energy, so the Huang–Rhys factor is a lower bound. The hole is taken from its band's edge, though by this method it first traps itself in this crystal, by 0.30 eV, which would lower the zero-phonon line by as much. In our tests in GaN, this method's emission peaks were 0.15 to 0.9 eV too low.", "By this method an electron also traps itself in the perfect crystal, by 0.21 eV, so no more than the rest of its depth binds it to the defect.", "With the Fermi level at the valence-band top, the formation energy is 7.29 eV at a charge of −1. By these runs that charge is never stable, and in a larger cell the defect may not keep it.", "H₂ is taken as no richer than at 1000 K and 1 bar, and all else is at 0 K. Steam and hydrogen's other gaseous compounds are counted only as solids at 0 K, so in a crystal that hydrogen reduces easily the true formation energy is higher. With the Fermi level less than 2.03 eV above the valence-band top its energy is below zero, so it would form until it had pushed the Fermi level back."]}, "run_times": {"this_property": ["Our DFT code, r²SCAN single point (24 atoms, 32 k-points): 19 s on 4 vCPUs (Intel Xeon).", "Our DFT code, HSE06 single point (24 atoms, 32 k-points): 62 s on 16 vCPUs (AMD EPYC).", "Our DFT code, r²SCAN single point with band energies (24 atoms, 75 k-points, bands at 4 k-points): 23 s on 4 vCPUs (Intel Xeon).", "Our DFT code, r²SCAN DFPT Γ-point phonons, permittivity and Born charges with their ground state (24 atoms, 72 k-points, further k-points of its own for the field's response): 95 s on 16 vCPUs (AMD EPYC).", "pydefect, finite-size charge corrections, 19 runs: 2 to 6 s each on 4 vCPUs, summing to 67 s.", "Its runs, timed or not, include those on the perfect crystal, and any on an element, but not those behind its hull of competing phases."]}}